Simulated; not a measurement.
{"formula": "Fe", "space_group": "Im-3m", "property": "relaxed structure and ground state", "method": {"name": "rev-vdW-DF2", "program": "VASP 6.6.1", "in_general": "The crystal is relaxed with density functional theory in VASP, a plane-wave PAW code, using rev-vdW-DF2, a nonlocal van der Waals functional, with spin. DFT starts from a learned potential's guess (PET-MAD or PET-OMat) where that lies near the starting structure, and from the starting structure too where the guess goes far. A few collinear magnetic orders are tried wherever a moment survives, and the relaxation keeps the starting symmetry unless such an order lowers it. All this is at 0 K, for perfectly ordered crystals, without zero-point energy, spin–orbit coupling or a Hubbard U. VASP gives the energies, forces and stresses, and our own optimiser moves the atoms and the cell, with the stress corrected for the finite cutoff.", "caveats": ["This functional's exchange is a GGA's, which makes a magnetic insulator's gap far too narrow, or closes it. In our test rev-vdW-DF2 gave NiCl₂ 1.0 eV, where HSE06 gave 4.2."]}, "notes": ["This functional's exchange is a GGA's, which makes a magnetic insulator's gap far too narrow, or closes it. In our test rev-vdW-DF2 gave NiCl₂ 1.0 eV, where HSE06 gave 4.2."], "values": {"volume_Å3_per_atom": 11.09, "density_g_per_cm3": 8.36, "formation_energy_eV_per_atom": 0.0, "band_gap_eV": 0.0, "magnetic_order": "ferromagnetic", "net_spin_moment_μB_per_formula_unit": 2.15, "largest_atomic_spin_moment_μB": 2.19}, "structure": {"cell": {"a": 2.81}, "sites": [["Fe", "2a", 0, 0, 0]], "relaxed_in": "rev-vdW-DF2", "starting_structure": "a measured one from the Crystallography Open Database", "before_relaxation": {"space_group": "Im-3m", "cell": {"a": 2.865}, "sites": [["Fe", "2a", 0, 0, 0]]}}, "measured": ["Measured at 298 K: a = 2.865 Å (Zhang and Guyot, Physics and Chemistry of Minerals, 1999; COD 9006587). The relaxed volume is 5.7% smaller."], "notes_on_the_results": {"notes": ["Relaxed Fe: space group Im-3m, 1 atom in the primitive cell, 11.09 Å³ per atom, 8.36 g/cm³", "Neighbours: Fe has 14 Fe (8 at 2.43 and 6 at 2.81 Å).", "Formation energy: 0.000 eV per atom, from ferromagnetic bcc Fe (space group Im-3m).", "Magnetism: ferromagnetic, with a net moment of 2.15 μB per formula unit (μ₀M = 2.264 T). The moments within atomic spheres, whose radii are about 0.4 of each atom's shortest bond and so grow with it, are Fe 2.19 μB.", "This is the lowest state found from nine collinear starts. On the structure relaxed from parallel spins, rougher runs with fewer k-points give the states these energies in meV per Fe, by the share of Fe–Fe pairs that are opposed: parallel, 0; 1/4 at 2.43 Å and 1/3 at 2.81 Å, +82; half at 2.43 Å and all at 2.81 Å, +173; half at 2.43 Å and 1/3 at 2.81 Å, +180; half at 2.43 Å and 2/3 at 2.81 Å, +209; all at 2.43 Å and none at 2.81 Å (1.3 μB on Fe), +423. One opposed order ends in a cell of another shape, which differs from this one by a strain of up to 21%, and lies 64 meV per Fe above this state. That isn't a coupling of the spins, so the list's differences are counted instead. An order that turns over less often, as with two layers up and two down, or unevenly, as with one spin in four, lies closer to parallel spins, at +64 meV per Fe with the full k-points, but isn't counted as the best other state. The list leaves out the state without moments, which lies at +474.", "Band gap (rev-vdW-DF2): none, so it is a metal. The density of states at the Fermi level, averaged over about 0.1 eV, is 0.98 per eV per atom. Its spin polarisation is 48%, in favour of the majority spin."]}, "run_times": {"this_calculation": ["VASP, rev-vdW-DF2 single point, 11 runs (light settings): from 11 s (1 atom, 16×16×16 k-mesh) to 94 s (4 atoms, 1,024 k-points, spin-polarised) on 16 vCPUs, summing to 6.1 min.", "The learned potential PET-OMat, finite-difference Hessian to precondition DFT's relaxation, 8 runs: from 7 s to 10 s (both of those: 4 atoms) on 4 vCPUs (AMD EPYC), summing to 72 s.", "VASP, rev-vdW-DF2 relaxation, 8 runs (spin-polarised): from 46 s (1 atom, 16×16×16 k-mesh, 3 steps) to 16 min (4 atoms, 2,592 k-points, 5 steps) on 16 vCPUs, summing to 38 min.", "VASP, rev-vdW-DF2 single point with band energies (1 atom, 22×22×22 k-mesh, bands at 331 k-points, spin-polarised): 32 s on 16 vCPUs (AMD EPYC).", "Together these used 12 vCPU-hours."]}}